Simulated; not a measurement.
{"formula": "LuZn3As3", "space_group": "P6_3/mmc", "property": "band gap", "method": {"name": "HSE06, without phonons or spin–orbit coupling, but for the values that name the coupling", "program": "dft", "known_error": "In our tests on 27 semiconductors to which it gave under 1 eV, HSE06 missed the measured gap by 0.2 eV on average."}, "notes": ["In our tests on 16 gaps under 4 eV, HSE06 with the coupling was 0.2 eV narrower than measured on average, and it can be 1 eV narrower in an ionic crystal."], "values": {"band_gap_eV": 0.77, "gap_type": "indirect", "valence_top_at": "Γ", "conduction_bottom_at": "M", "least_direct_gap_eV": 1.41, "least_direct_gap_at": "Γ", "band_gap_with_spin_orbit_eV": 0.68}, "structure": {"cell": {"a": 4.08, "c": 20.295}, "sites": [["Lu", "2a", 0, 0, 0], ["Zn", "2c", "1/3", "2/3", 0.25], ["Zn", "4f", "1/3", "2/3", 0.6278], ["As", "2d", "1/3", "2/3", 0.75], ["As", "4f", "1/3", "2/3", 0.0817]], "relaxed_in": "r²SCAN", "starting_structure": "a calculated one, made by putting other elements into a structure from the Materials Project or the Crystallography Open Database and relaxing it with the learned potential PET-OMat"}, "ground_state": {"method": "r²SCAN", "program": "dft", "energy_above_hull_meV_per_atom": 12, "band_gap_eV": 0.47, "magnetic_order": "none"}, "notes_on_the_results": {"notes": ["The gap with spin–orbit coupling is HSE06's, less the 0.09 eV that the coupling takes from the gap in r²SCAN on this structure."]}, "run_times": {"this_property": ["HSE06 single point with band energies (14 atoms, 98 k-points, bands at 2 k-points): 92 s on 16 vCPUs (Intel Xeon).", "r²SCAN+SOC single point with band energies (14 atoms, 98 k-points, with a search for the band edges over many further k-points): 39 s on 16 vCPUs (Intel Xeon).", "Together these used 35 vCPU-minutes.", "Of these, the runs added for a study of the band edges with spin–orbit coupling (methods run: r²SCAN+SOC) used 10 vCPU-minutes.", "A calculation may also rest on runs that weren't added for it."]}}